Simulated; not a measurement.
{"formula": "LaVN3", "space_group": "P1", "property": "refractive index and optical absorption", "method": {"name": "r²SCAN by independent particles, moved to HSE06's gap, without excitons, local fields, phonons or spin–orbit coupling", "program": "dft", "known_error": "In our tests on 54 crystals with direct gaps over 1.2 eV, it missed the refractive index measured below the gap by 3% on average, while Abbe numbers were about a quarter too high, and absorption near the edge was often only half the measured."}, "notes": ["r²SCAN misplaces the f levels of La, so the transitions from or to them are unreliable.", "The onsets share the error of HSE06's gap. In our tests on 150 semiconductors to which it gave 1 to 4 eV, HSE06 missed the measured gap by 0.3 eV on average, and was up to about 1 eV too narrow in ionic ones."], "caution": "Some of these results are doubtful; see the notes after them.", "structure": {"cell": {"a": 3.616, "b": 5.977, "c": 6.25, "alpha": 106.29, "beta": 96, "gamma": 91}, "sites": [["La", "1a", 0, 0, 0], ["La", "1a", 0.0647, 0.5448, 0.4575], ["V", "1a", 0.5254, 0.5002, 0.9764], ["V", "1a", 0.5897, 0.0312, 0.479], ["N", "1a", -0.0029, 0.4365, 0.036], ["N", "1a", 0.1209, 0.048, 0.6126], ["N", "1a", 0.4158, 0.1611, 0.7761], ["N", "1a", 0.5198, 0.6774, 0.8028], ["N", "1a", 0.5505, 0.7415, 0.2881], ["N", "1a", 0.5533, 0.2165, 0.3125]], "relaxed_in": "r²SCAN", "starting_structure": "a calculated one from the Materials Project"}, "values": {"refractive_index_at_long_wavelengths": 3.06, "electronic_permittivity": 9.35, "refractive_index_at_589_nm": 3.72, "refractive_index_at_589_nm_by_polarisation": {"at 32° from c": 3.29, "at 42° from a": 3.77, "at 50° from a": 4.06}, "birefringence_at_long_wavelengths": 0.248, "birefringence_at_589_nm": 0.769, "abbe_number": null, "onset_of_direct_absorption_at_1_per_μm_eV": 2.02, "onset_above_band_gap_eV": 0.41, "onset_of_direct_absorption_at_10_per_μm_eV": 2.31, "direct_absorption_at_589_nm_per_μm": 3.2, "efficiency_of_an_ideal_solar_cell_0.5_μm_thick_by_direct_absorption_percent": 16.7}, "ground_state": {"method": "r²SCAN", "program": "dft", "energy_above_hull_meV_per_atom": 52, "magnetic_order": "none"}, "notes_on_the_results": {"notes": ["Every transition is moved up by 0.73 eV, which makes the least direct gap 2.01 eV, as in HSE06. The band gap in HSE06 is 1.62 eV, and without phonons nothing is absorbed between the two.", "The transition across r²SCAN's least direct gap, at Γ, is weak: its Kane energy 2|p|²/m is 0.18 eV, as a mean over polarisations. The first transition at that point whose mean Kane energy is 1 eV or more lies 1.01 eV higher.", "Some polarisation reaches 1 per μm at 2.01 eV, and at 2.24 eV all of them do, a spread of 0.22 eV. The first polarisation lies at 38° from c and the last at 32° from b, 80° apart.", "Up to 9 eV, the mean ε₂, smoothed, has peaks of 5.3 at 2.5 eV, 11 at 3.3 eV and 9.5 at 5.8 eV.", "Light of 589 nm lies above the direct gap, so the index there is the real part of a complex one, which we haven't tested and which can change fast with the wavelength. The mean index rises by 0.0996 from 656 to 486 nm, for an Abbe number of 27.4, which doesn't count, since the crystal absorbs at or near those wavelengths.", "Sunlight (AM1.5G) offers 24.8 mA/cm² above the band gap of 1.62 eV, of which a film 500 nm thick on a mirror, with no reflection at its front, absorbs 13.9 by direct transitions. With only the radiative loss of a perfect absorber with that gap, a film's efficiency would be 16.7%. With so indirect a gap a real film also absorbs with a phonon's help, as silicon does, and could be far more efficient.", "The remaining notes are on the crystal's structure and ground state.", "At its size, the gap in r²SCAN is typically 20 to 40% too narrow, by our tests, and can be under half the real one."]}, "run_times": {"this_property": ["HSE06 single point with band energies (10 atoms, 128 k-points, bands at 1 k-point): 50 s on 16 vCPUs (AMD EPYC).", "r²SCAN single point with independent-particle optics (10 atoms, 250 k-points, 63 empty bands): 12 min on 4 vCPUs (AMD EPYC).", "r²SCAN single point with independent-particle optics (10 atoms, 250 k-points, 1 k-point for the optics, 48 empty bands): 25 s on 16 vCPUs (AMD EPYC).", "Together these used 69 vCPU-minutes."]}}